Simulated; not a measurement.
{"property": "adsorption energy", "adsorbate": "GaF3", "adsorbate_name": "gallium trifluoride", "adsorbate_formula": "F3Ga", "surface": "bare Cu(111)", "series": ["Adsorption of compounds of Ga on bare Cu(111), changing the ligands", "Adsorption of the compounds MF3 on bare Cu(111), changing the central atom M", "Adsorption of GaF3 on the metals, nitrides and oxides that meet in selective deposition, changing the surface"], "definition": "The energy of the slab with one adsorbate, less those of the relaxed clean slab and the free adsorbate, so that a negative one means binding. It has no zero-point, thermal or spin–orbit term.", "method": "Plane-wave PAW DFT, with a dipole correction and Gaussian smearing of 0.2 eV, extrapolated to none. r²SCAN+rVV10 relaxed the slabs at a cutoff of 570 eV with a shifted 2×2 mesh, and their energies are single points with a shifted 4×4 mesh. rev-vdW-DF2 and vdW-DF2 each relaxed the lowest structure and its references again, with no search of its own (so a looser form may be lower in it) and with the slab scaled to its own lattice, at 510 eV (570 for vdW-DF2). The free adsorbate is in a box, at Γ with 0.01 eV of smearing. The DFT code's cutoffs are the middle of a smooth edge, and its single points have its search for lower electronic states. The slab's runs have no spin.", "slab": "The slab was cut from the bulk crystal, with 4 atomic layers. The lowest 2 are held at the bulk's places. Its cell has 64 Cu, and one adsorbate on one side, which is 1.14 per nm².", "search": "The learned potential PET-MAD with D3 and another learned potential proposed poses from 208 starts and 48 further moves. DFT took a few steps in 10 trials, and went on to relax 4. The search was for the whole molecule, and didn't look for its reactions, whose products may lie much lower. Starts were put in contact, so a barrier may lie between the gas and a structure here.", "known_errors": "Against 16 measured energies of NH₃ and small organic molecules on Cu, Ag, Au and Pt, r²SCAN+rVV10 failed our check. It missed them by 0.22 eV on average (31% of their mean), always binding too strongly, and changes between like cases by 0.22 eV (42%). The other methods' errors in the energies were 11% in rev-vdW-DF2, 34% in vdW-DF2 and 55% in RPBE (4 cases). None of those adsorbates had F or Ga. Against the RPA on its own structures, on Cu, Ru, Mo and TiN, r²SCAN+rVV10 bound molecules more strongly by 0.42 eV on average (44%, in 38 cases), and atoms and radicals by 0.45 eV (12%, in 17). rev-vdW-DF2 did so by 21% and 13%. In 70 random cases, two searches that were at least as thorough as this one differed by over 0.05 eV in five (by up to 1.2 eV, or about 50%), and in a sixth only one of them found a minimum with the molecule whole. So a lower structure is missed in a few per cent or more. In 25 cases, 1.3 to 2 times the area moved the energy by 0.02 eV on average (1%), and 0.19 at most. On ten metallic faces two more held layers moved CO's and O's energies by 0.06 eV on average (2%), and by 0.13 at most.", "adsorption_energy_eV": {"r²SCAN+rVV10": -1.82, "rev-vdW-DF2": -1.41, "vdW-DF2": -1.25}, "agreement": "The 3 functionals agree on the sign. They span 0.57 eV, or 31% of r²SCAN+rVV10's value.", "log10_of_the_desorption_rate_per_s": {"about": "Only an estimate, which takes the binding energy for the barrier. Its prefactor of 1e16 per second is assumed, and could be off by two or three powers of ten. Each 0.1 eV of error in the energy is about another, and r²SCAN+rVV10 mostly binds too strongly, so the true rate is probably higher, and may lie outside the range. A reaction may come first.", "150 °C": {"r²SCAN+rVV10": -6, "range_over_the_functionals": [-6, 1]}, "300 °C": {"r²SCAN+rVV10": 0, "range_over_the_functionals": [0, 5]}}, "in_r²SCAN+rVV10": {"geometry": {"about": "A bond here is a distance within 0.4 Å of the sum of two covalent radii, or 0.3 Å with H.", "binding": "Its Ga is bonded to 1 Cu of the surface; 2 of its F are each bonded to 1 Cu of the surface.", "bonds_to_the_surface": {"adsorbate Ga (which had bonds to 3 F) to surface Cu": {"ang": [2.35], "bond_index_ICOBI": [0.44]}, "adsorbate F (which had bonds to 1 Ga) to surface Cu": {"ang": [2.06, 2.07], "bond_index_ICOBI": [0.1, 0.1]}}, "height_of_its_lowest_F_over_the_outermost_Cu_ang": 2.11, "its_most_changed_bonds_free_and_adsorbed_ang": {"Ga–F": [[1.716, 1.868], [1.716, 1.867], [1.716, 1.739]]}, "angles_free_and_adsorbed_deg": {"at its bonded Ga": [[119.9, 120.0, 120.0], [95.7, 110.2, 110.3]]}, "largest_move_in_the_slab_but_for_H_ang": {"Cu": 0.08}, "shortest_distance_to_its_periodic_images_ang": 7.3}, "parts_of_the_energy_eV": {"straining_the_slab": 0.07, "straining_the_adsorbate": 1.56, "joining_the_two_in_those_shapes": -3.45}, "rVV10's_term_within_the_whole_eV": -0.3, "bader_charges_e": {"net_on_the_adsorbate's_atoms": -0.62, "at_its_closest_bonds_before_and_after": {"adsorbate Ga (which had bonds to 3 F)": [2.07, 1.59], "adsorbate F (which had bonds to 1 Ga)": [-0.69, -0.74], "surface Cu": [-0.03, -0.22]}}, "dipole_of_the_free_adsorbate_debye": 0.01, "work_function_clean_and_covered_eV": [4.93, 6.23], "d_band_centre_of_the_clean_site_from_the_fermi_level_eV": {"Cu": -2.61}, "vibrations": {"about": "Harmonic and unscaled. The slab is fixed but for atoms bonded to the adsorbate (unless 6.5 or more times as heavy as their partner), so some modes are partly the slab's. The zero-point change is with all of it fixed. The adsorbed list has only modes with over 12% of their kinetic energy on the adsorbate, so it may lack the Cu–Ga stretching against the surface, in which mostly the slab's lighter atom moves. Modes against the surface are rough, and those under 100 cm⁻¹ aren't listed.", "free_per_cm": [753, 752, 673, 195, 180, 179], "adsorbed_per_cm": [683, 470, 468, 320, 271, 251, 170, 163, 155, 135, 106, 105], "change_of_zero_point_energy_on_adsorption_eV": 0.01}, "other_relaxed_structures": [{"binding": "Its Ga is bonded to 3 Cu of the surface; 2 of its F are each bonded to 1 Cu of the surface.", "closest_bonds": ["adsorbate Ga (which had bonds to 3 F) to surface Cu, 2.53 Å", "adsorbate Ga (which had bonds to 3 F) to surface Cu, 2.55 Å"], "energy_from_the_same_zero_eV": -1.76}], "structure": {"about": "In Å, from the slab's nearest atom, with z along the outward normal.", "cell_ang": [[10.07, 0.0, 0.0], [-5.035, 8.721, 0.0], [0.0, 0.0, 23.0]], "adsorbate": ["Ga 1.89 -0.45 2.06", "F 0.12 0.14 2.06", "F 1.48 -2.27 2.04", "F 2.66 -0.03 3.56"], "nearest_atoms_of_the_slab": ["Cu 0.00 0.00 0.00", "Cu 1.30 -2.24 -0.02", "Cu 2.60 0.00 -0.13", "Cu 3.82 -2.19 -0.07", "Cu 1.30 2.17 -0.07", "Cu 2.56 -4.40 -0.08", "Cu -1.24 2.18 -0.08", "Cu 0.02 -4.40 -0.08", "Cu -2.51 -0.03 -0.09", "Cu -1.26 -2.22 -0.09", "Cu 5.07 -0.02 -0.06", "Cu 3.81 2.16 -0.06"]}}, "as_the_other_functionals_relaxed_it": {"rev-vdW-DF2": {"lattice_longer_by_percent": 1.3, "bond_from_its_Ga_to_Cu_ang": 2.38}, "vdW-DF2": {"lattice_longer_by_percent": 5.4, "bond_from_its_Ga_to_Cu_ang": 2.43}}, "orbital_levels_from_the_vacuum_eV": {"about": "An empty level within 1.2 eV of the vacuum is left out.", "r²SCAN+rVV10": {"free_adsorbate": {"highest_filled": -10.23, "lowest_empty": -3.15}}}, "runs_below": "They are those on the slab with its adsorbate, and any that ran out of memory. The references' had like inputs, and are left out with their warnings. The first steps were stopped after six on purpose, which the DFT code can call a failure.", "run_times": ["relaxations with a learned potential, and not DFT (68 atoms): 20 s on one shared H100.", "search for poses with the learned potential PET-MAD-S 1.6.0 and D3 (68 atoms): 834 s on 16 vCPUs (Intel Xeon).", "r²SCAN+rVV10 first steps from several poses in the DFT code, 3 runs (68 atoms): 319 to 741 s each on 8 vCPUs (AMD EPYC).", "r²SCAN+rVV10 relaxation (68 atoms): 190 s on 8 vCPUs (AMD EPYC).", "r²SCAN+rVV10 forces at displaced structures, for vibrations, in the DFT code (68 atoms): 2,655 s on 8 vCPUs (AMD EPYC).", "r²SCAN+rVV10 single point, 3 runs (68 atoms): 439 to 1,269 s each on 8 vCPUs (AMD EPYC, Intel Xeon).", "rev-vdW-DF2 relaxation (68 atoms): 80 s on 8 vCPUs (AMD EPYC).", "rev-vdW-DF2 single point (68 atoms): 76 s on 16 vCPUs (AMD EPYC).", "vdW-DF2 relaxation (68 atoms): 168 s on 8 vCPUs (AMD EPYC).", "vdW-DF2 single point (68 atoms): 59 s on 16 vCPUs (AMD EPYC)."]}